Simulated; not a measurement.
{"material": "Ba(110) on ZrC(001) (rock salt structure)", "family": "metal films on conducting carbides and nitrides", "design": {"metal": "Ba(110)", "substrate": "ZrC(001)"}, "interface": "Ba(110) on ZrC(001) (rock salt structure)", "metal_structure": "bcc", "model": "A clean film on a clean face, at 0 K. It is strained to a common cell with at least six of its atoms to a layer, and never to a smaller one or a multiple of that, even where the two lattices match, so it usually meets the face at many different sites. The work of adhesion is the work to part them, or twice the metal's surface energy if that is less. The contact angle follows from it by the Young–Dupré equation.", "method": "r²SCAN+rVV10 with PAW at 450 eV, in the DFT code. The learned potential PET-MAD searched for the face's reconstruction and the film's placing, and DFT relaxed the lowest that it found, with the ceramic's lower half held and the film's outer layers rigid. There is no dipole correction. Each material's crystal and surface energy, and an insulator's band edges, were calculated once beforehand, and aren't among this design's timed runs.", "check_against_measurements": {"summary": "The work of adhesion was compared with published wetting, mostly read at second hand (Samsonov 1980, Xiao 1996, Nicholas 1998, Frage 2002, and others). Nearly all is of liquid drops, whose works were divided by 0.78, the median ratio of the liquids' measured tensions to the calculated surface energies. Only six pairs on these crystals were scored, too few for a verdict. Changes between Ag, Cu, Co and Ni on TiN were 0.89 J/m² off, against 1.68 for predicting none. The one change of substrate was 2.7 J/m² off, against a single doubtful angle for Co on ZrN, so the least change is supported only for a change of metal. On TiN and TiC, Ag, Cu, Co and Sn came out 0.5 to 1.2 J/m² too high. Pairs that reacted in the laboratory or were disputed were left out, though some are allowed here, such as Co on TiC. The angle was not scored, and the height is unchecked. Those six are all on the rock salt structure. Two that were found later, Cu on Mo₂C and Ag on Ti₂SnC, were missed by 0.1 and 0.2 J/m². The second was calculated to wet fully, so its value is just twice silver's surface energy. The other structures are unchecked, as are films of Sb, Bi and compounds.", "properties": {"work of adhesion": {"bar": "missed, with an error in a change of 1.30 J/m² where at most 0.45 was allowed, on 4 independent changes where 8 were needed", "least_change_taken_as_resolved": "1.5 J/m²"}}}, "work_of_adhesion_J_per_m2": 0.8, "work_to_part_J_per_m2": 1.15, "work_to_part_before_sides_relax_J_per_m2": 1.29, "work_to_part_by_PET_MAD_J_per_m2": 1.06, "given_back_as_sides_relax_J_per_m2": {"film": 0.03, "ceramic": 0.11}, "contact_angle_degrees": 0, "metal_surface_energy_J_per_m2": 0.4, "ceramic_surface_energy_mean_of_both_faces_J_per_m2": 2.0, "first_layer_above_highest_ceramic_atom_angstrom": 2.78, "first_layer_to_nearest_ceramic_atom": {"Ba–Zr": {"least_angstrom": 3.11, "mean_angstrom": 3.39, "film_atoms": 6, "film_atoms_near_the_least": 3, "near_means_within_angstrom": 0.35}, "Ba–C": {"least_angstrom": 2.84, "mean_angstrom": 3.0, "film_atoms": 6, "film_atoms_near_the_least": 5, "near_means_within_angstrom": 0.35}}, "in_the_top_angstrom_of_a_cell_of_the_bare_face": "1 C and 1 Zr", "area_angstrom2": 110.6, "film_principal_strains": [0.0497, -0.0103], "angle_as_laid_between_film_shortest_in_plane_bond_and_face_shortest_repeat_degrees": 7.1, "k_mesh": [4, 2, 1], "structure_relaxed_by_PET_MAD": {"cell_angstrom": [[3.326, 6.651, 0.0], [-13.302, 6.651, 0.0], [0.0, 0.0, 31.67]], "elements": ["Zr", "Zr", "Zr", "Zr", "Zr", "Zr", "Zr", "Zr", "Zr", "Zr", "C", "C", "C", "C", "C", "C", "C", "C", "C", "C", "Zr", "Zr", "Zr", "Zr", "Zr", "Zr", "Zr", "Zr", "Zr", "Zr", "C", "C", "C", "C", "C", "C", "C", "C", "C", "C", "Zr", "Zr", "Zr", "Zr", "Zr", "Zr", "Zr", "Zr", "Zr", "Zr", "C", "C", "C", "C", "C", "C", "C", "C", "C", "C", "Zr", "Zr", "Zr", "Zr", "Zr", "Zr", "Zr", "Zr", "Zr", "Zr", "C", "C", "C", "C", "C", "C", "C", "C", "C", "C", "Ba", "Ba", "Ba", "Ba", "Ba", "Ba", "Ba", "Ba", "Ba", "Ba", "Ba", "Ba", "Ba", "Ba", "Ba", "Ba", "Ba", "Ba", "Ba", "Ba", "Ba", "Ba", "Ba", "Ba"], "positions_angstrom": [[-8.314, 8.314, 5.564], [-8.314, 11.639, 5.564], [-4.988, 4.988, 5.564], [-4.988, 8.314, 5.564], [-8.314, 4.988, 5.564], [-1.663, 4.988, 5.564], [-1.663, 8.314, 5.564], [-11.639, 8.314, 5.564], [1.663, 4.988, 5.564], [-1.663, 1.663, 5.564], [-9.976, 6.65, 5.5], [-9.976, 9.976, 5.5], [-3.325, 9.976, 5.5], [-6.651, 6.65, 5.5], [-6.651, 9.976, 5.5], [-3.325, 3.324, 5.5], [-3.325, 6.65, 5.5], [-9.976, 13.301, 5.5], [0.0, 3.324, 5.5], [0.0, 6.65, 5.5], [-9.977, 6.651, 7.834], [-9.977, 9.977, 7.834], [-6.651, 3.326, 7.834], [-6.651, 6.651, 7.834], [-6.651, 9.977, 7.834], [-3.326, 3.326, 7.834], [-3.326, 6.651, 7.834], [0.0, 0.0, 7.834], [0.0, 3.326, 7.834], [0.0, 6.651, 7.834], [-8.314, 8.314, 7.834], [-8.314, 11.639, 7.834], [-4.988, 4.988, 7.834], [-4.988, 8.314, 7.834], [-8.314, 4.988, 7.834], [-1.663, 4.988, 7.834], [-1.663, 8.314, 7.834], [-11.639, 8.314, 7.834], [1.663, 4.988, 7.834], [-1.663, 1.663, 7.834], [-8.31, 8.314, 10.163], [-8.315, 11.635, 10.163], [-4.981, 5.0, 10.146], [-4.987, 8.322, 10.154], [-8.315, 4.994, 10.16], [-1.672, 4.986, 10.128], [-1.662, 8.325, 10.133], [-11.64, 8.304, 10.156], [1.674, 4.974, 10.14], [-1.656, 1.658, 10.132], [-9.98, 6.647, 10.226], [-9.976, 9.963, 10.222], [-6.646, 3.332, 10.207], [-6.642, 6.654, 10.225], [-6.65, 9.972, 10.228], [-3.322, 3.321, 10.193], [-3.327, 6.66, 10.203], [-0.001, -0.007, 10.218], [-0.003, 3.314, 10.196], [0.004, 6.644, 10.162], [-9.992, 6.644, 12.435], [-9.985, 9.957, 12.435], [-3.287, 9.998, 12.4], [-6.616, 6.65, 12.434], [-6.647, 9.974, 12.447], [-3.309, 3.315, 12.395], [-3.29, 6.675, 12.409], [-10.003, 13.3, 12.438], [-0.036, 3.335, 12.388], [-0.011, 6.624, 12.322], [-8.311, 8.302, 12.659], [-8.332, 11.63, 12.625], [-4.952, 4.993, 12.627], [-4.964, 8.337, 12.664], [-8.308, 4.997, 12.617], [-1.673, 5.0, 12.535], [-1.633, 8.314, 12.578], [-11.665, 8.312, 12.658], [1.647, 4.97, 12.594], [-1.679, 1.645, 12.63], [0.264, 7.355, 15.281], [-0.799, 11.67, 15.4], [-4.473, 9.246, 15.413], [-4.887, 14.009, 15.438], [-8.557, 11.609, 15.426], [4.377, 9.184, 15.385], [2.417, 6.11, 19.03], [1.844, 10.525, 18.93], [-2.059, 8.332, 19.021], [-2.636, 12.781, 19.102], [-6.466, 10.536, 19.092], [-6.992, 14.966, 19.155], [0.181, 7.215, 22.628], [-0.373, 11.649, 22.628], [-4.253, 9.432, 22.628], [-4.807, 13.866, 22.628], [-8.687, 11.649, 22.628], [4.061, 9.432, 22.628], [2.398, 6.107, 26.17], [1.844, 10.541, 26.17], [-2.036, 8.324, 26.17], [-2.59, 12.758, 26.17], [-6.47, 10.541, 26.17], [-7.024, 14.975, 26.17]]}, "structure_relaxed_by_DFT": {"cell_angstrom": [[3.326, 6.651, 0.0], [-13.302, 6.651, 0.0], [0.0, 0.0, 31.67]], "elements": ["Zr", "Zr", "Zr", "Zr", "Zr", "Zr", "Zr", "Zr", "Zr", "Zr", "C", "C", "C", "C", "C", "C", "C", "C", "C", "C", "Zr", "Zr", "Zr", "Zr", "Zr", "Zr", "Zr", "Zr", "Zr", "Zr", "C", "C", "C", "C", "C", "C", "C", "C", "C", "C", "Zr", "Zr", "Zr", "Zr", "Zr", "Zr", "Zr", "Zr", "Zr", "Zr", "C", "C", "C", "C", "C", "C", "C", "C", "C", "C", "Zr", "Zr", "Zr", "Zr", "Zr", "Zr", "Zr", "Zr", "Zr", "Zr", "C", "C", "C", "C", "C", "C", "C", "C", "C", "C", "Ba", "Ba", "Ba", "Ba", "Ba", "Ba", "Ba", "Ba", "Ba", "Ba", "Ba", "Ba", "Ba", "Ba", "Ba", "Ba", "Ba", "Ba", "Ba", "Ba", "Ba", "Ba", "Ba", "Ba"], "positions_angstrom": [[-8.314, 8.314, 5.564], [-8.314, 11.639, 5.564], [-4.988, 4.988, 5.564], [-4.988, 8.314, 5.564], [-8.314, 4.988, 5.564], [-1.663, 4.988, 5.564], [-1.663, 8.314, 5.564], [-11.639, 8.314, 5.564], [1.663, 4.988, 5.564], [-1.663, 1.663, 5.564], [-9.976, 6.65, 5.5], [-9.976, 9.976, 5.5], [-3.325, 9.976, 5.5], [-6.651, 6.65, 5.5], [-6.651, 9.976, 5.5], [-3.325, 3.324, 5.5], [-3.325, 6.65, 5.5], [-9.976, 13.301, 5.5], [0.0, 3.324, 5.5], [0.0, 6.65, 5.5], [-9.977, 6.651, 7.834], [-9.977, 9.977, 7.834], [-6.651, 3.326, 7.834], [-6.651, 6.651, 7.834], [-6.651, 9.977, 7.834], [-3.326, 3.326, 7.834], [-3.326, 6.651, 7.834], [0.0, 0.0, 7.834], [0.0, 3.326, 7.834], [0.0, 6.651, 7.834], [-8.314, 8.314, 7.834], [-8.314, 11.639, 7.834], [-4.988, 4.988, 7.834], [-4.988, 8.314, 7.834], [-8.314, 4.988, 7.834], [-1.663, 4.988, 7.834], [-1.663, 8.314, 7.834], [-11.639, 8.314, 7.834], [1.663, 4.988, 7.834], [-1.663, 1.663, 7.834], [-8.312, 8.312, 10.168], [-8.317, 11.635, 10.165], [-4.985, 4.999, 10.148], [-4.99, 8.322, 10.157], [-8.314, 4.994, 10.16], [-1.672, 4.984, 10.132], [-1.663, 8.319, 10.134], [-11.643, 8.307, 10.158], [1.667, 4.981, 10.142], [-1.662, 1.655, 10.14], [-9.982, 6.649, 10.22], [-9.979, 9.968, 10.216], [-6.644, 3.337, 10.198], [-6.643, 6.654, 10.218], [-6.651, 9.978, 10.224], [-3.323, 3.322, 10.187], [-3.324, 6.663, 10.193], [-0.006, -0.005, 10.214], [-0.008, 3.322, 10.188], [-0.002, 6.641, 10.166], [-9.992, 6.645, 12.438], [-9.989, 9.965, 12.438], [-3.293, 9.998, 12.394], [-6.62, 6.648, 12.44], [-6.651, 9.981, 12.457], [-3.318, 3.314, 12.395], [-3.302, 6.669, 12.404], [-10.003, 13.301, 12.445], [-0.032, 3.333, 12.378], [-0.014, 6.631, 12.334], [-8.311, 8.302, 12.619], [-8.331, 11.635, 12.604], [-4.953, 4.99, 12.589], [-4.963, 8.338, 12.621], [-8.304, 4.997, 12.602], [-1.682, 4.996, 12.544], [-1.641, 8.312, 12.562], [-11.668, 8.319, 12.617], [1.643, 4.97, 12.587], [-1.685, 1.647, 12.593], [0.26, 7.345, 15.348], [-0.652, 11.647, 15.377], [-4.401, 9.262, 15.406], [-4.89, 14.024, 15.454], [-8.59, 11.637, 15.432], [4.276, 9.282, 15.392], [2.405, 6.117, 19.055], [1.828, 10.531, 19.033], [-2.042, 8.321, 19.059], [-2.604, 12.767, 19.087], [-6.476, 10.528, 19.08], [-7.021, 14.976, 19.148], [0.179, 7.217, 22.645], [-0.375, 11.651, 22.645], [-4.255, 9.434, 22.645], [-4.809, 13.868, 22.645], [-8.689, 11.651, 22.645], [4.059, 9.434, 22.645], [2.396, 6.108, 26.187], [1.842, 10.542, 26.187], [-2.038, 8.325, 26.187], [-2.592, 12.759, 26.187], [-6.472, 10.542, 26.187], [-7.026, 14.976, 26.187]]}, "work_of_adhesion_is_capped": "The calculated work to part is larger than the metal's own work of cohesion, so the work of adhesion is the latter. The work to part is the interface's, and a margin of under about 0.1 J/m² doesn't settle which would break first.", "run_times": ["search of a film's placings with PET-MAD (104 atoms): 99 s on 16 vCPUs (AMD EPYC).", "r²SCAN+rVV10 relaxation of a slab, 5 runs (24 to 104 atoms): 50 to 176 s each on 16 vCPUs (AMD EPYC, Intel Xeon)."]}